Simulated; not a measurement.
{"formula": "Ba2ScNbO6", "space_group": "Fm-3m", "property": "Seebeck coefficient against doping and temperature", "of": {"carriers": "holes"}, "method": {"name": "Boltzmann equation at a constant relaxation time, on HSE06's bands with spin–orbit coupling, as our own script fitted them to its levels and r²SCAN's", "program": "The DFT code and BoltzTraP2 26.3.1", "known_error": "In our only tests with gaps over 1 eV in r²SCAN, on three oxides and TiCoSb, whose gaps reach 2.2 eV, it fell short of all 14 measured coefficients, typically by a third."}, "notes": ["BoltzTraP2 interpolated the bands from 97 k-points that symmetry leaves distinct, and misses further points near the edges by about 1 meV.", "Each mass is that of one parabolic band with as many holes and the same conductivity or Seebeck coefficient.", "While one sign of carrier conducts, the coefficient depends on how the relaxation time changes with energy, and not on its length. The second set of values has scattering in proportion to the density of states, which in doped crystals missed measurements by more, nearly always falling short, and sometimes had the wrong sign.", "Doping only moves the Fermi level in the static crystal's bands, which is crude at 10²¹ per cm³. Phonon drag and polarons are left out, and whether the crystal can be so doped or so heated isn't calculated.", "The remaining notes are on the crystal's structure and ground state.", "In a wide-gap oxide of Ti, V, Nb, Ta, Mo or W, the gap in r²SCAN is typically 0 to 15% below the measured edge of absorption, by our tests."], "caution": "Some of these results are doubtful; see the notes after them.", "values": {"net_doping_per_cm3": [1e+18, 1e+19, 1e+20, 1e+21], "seebeck_coefficient_microvolt_per_K": {"300 K": [739, 541, 344, 160], "600 K": [814, 616, 418, 222], "900 K": [848, 650, 451, 253]}, "seebeck_coefficient_with_scattering_by_density_of_states_microvolt_per_K": {"300 K": [674, 476, 285, 134], "600 K": [785, 587, 390, 203], "900 K": [826, 628, 430, 234]}, "conductivity_over_relaxation_time_1e18_per_ohm_m_s": {"300 K": [0.014, 0.14, 1.4, 14], "600 K": [0.014, 0.14, 1.4, 14], "900 K": [0.013, 0.13, 1.3, 13]}, "fermi_level_below_the_valence_band_top_eV": {"300 K": [-0.15, -0.09, -0.03, 0.05], "600 K": [-0.36, -0.24, -0.12, 0.01], "900 K": [-0.59, -0.41, -0.23, -0.04]}, "conductivity_mass_in_electron_masses": {"300 K": [2.0, 2.0, 2.0, 2.0], "600 K": [2.1, 2.1, 2.1, 2.1], "900 K": [2.2, 2.2, 2.2, 2.2]}, "seebeck_mass_in_electron_masses": {"300 K": [6.7, 6.7, 6.7, 6.7], "600 K": [6.0, 6.0, 6.0, 5.8], "900 K": [5.2, 5.2, 5.2, 5.0]}, "highest_power_factor_over_relaxation_time_1e10_W_per_m_K2_s": {"300 K": 36, "600 K": 66, "900 K": 82}, "doping_at_that_power_factor_per_cm3": {"300 K": 1e+21, "600 K": 1e+21, "900 K": 1e+21}, "seebeck_coefficient_at_that_power_factor_microvolt_per_K": {"300 K": 160, "600 K": 222, "900 K": 253}, "gap_of_these_bands_eV": 4.2}, "structure": {"cell": {"a": 8.238}, "sites": [["Ba", "8c", 0.25, 0.25, 0.25], ["Sc", "4a", 0, 0, 0], ["Nb", "4b", 0.5, 0.5, 0.5], ["O", "24e", 0.2571, 0, 0]], "relaxed_in": "r²SCAN", "starting_structure": "a calculated one from the Materials Project"}, "ground_state": {"method": "r²SCAN", "program": "dft", "energy_above_hull_meV_per_atom": 0, "magnetic_order": "none"}, "notes_on_the_results": {"notes": ["The bands are r²SCAN's, corrected by a fit to HSE06's own levels at 52 k-points. Near the edges the fit misses a point that is left out of it by about 1 meV, on average.", "The bands have a gap of 4.20 eV, against a gap of 3.19 eV in r²SCAN with spin–orbit coupling.", "Within 0.3 eV of their top, the valence bands have maxima at Γ (one valley, shared by 2 bands), at Γ (one valley, 0.02 eV lower) and at Γ (one valley, shared by 2 bands, 0.22 eV lower).", "The highest power factor is sought among the dopings of 10¹⁷ to 10²¹ per cm³ that give the coefficient the carriers' own sign, and leave the Fermi level within 0.5 eV of the gap. At 300, 600 and 900 K it is still rising at one of those limits."]}, "run_times": {"this_property": ["r²SCAN+SOC single point with band energies, 2 runs (10 atoms, 4×4×4 k-mesh): 11 s (bands at 4 k-points) and 18 s (bands at 20 k-points) on 4 vCPUs (AMD EPYC).", "r²SCAN+SOC single point with band energies, 2 runs (10 atoms, 4×4×4 k-mesh): 8 s (bands at 59 k-points) and 10 s (bands at 38 k-points) on 16 vCPUs (AMD EPYC).", "Gaussian-process model of a hybrid's correction to the bands, 3 runs: 1 to 2 s each on 4 vCPUs (AMD EPYC), summing to 5 s.", "HSE06+SOC single point with band energies, 2 runs (10 atoms, 3×3×3 k-mesh, light settings): 35 s (bands at 20 k-points) and 56 s (bands at 28 k-points) on 16 vCPUs (AMD EPYC).", "BoltzTraP2, band interpolation and Boltzmann transport (10 atoms, 12 bands, 97 irreducible k-points): 10 s on 4 vCPUs (AMD EPYC).", "BoltzTraP2, band interpolation and search for valleys (10 atoms, 12 bands, 97 irreducible k-points): 6 s on 4 vCPUs (AMD EPYC).", "Together these used 32 vCPU-minutes."]}}